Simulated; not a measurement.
{"formula": "LiCl", "space_group": "Fm-3m", "property": "sound speeds, the Debye temperature, and rough estimates of the thermal conductivity", "method": {"name": "Christoffel's equation for sound, starting from the crystal as relaxed in r²SCAN+D4", "program": "dft", "run_in": "r²SCAN+D4", "by_quantity": ["Debye temperature, longitudinal speed of sound, transverse speed of sound: r²SCAN+D4, from the elastic constants"], "in_general": "The elastic constants, from strained cells in the ground state's own method, give the speeds and the Debye temperature. Cahill's model gives the conductivity of a glass, and Slack's formula a rough one for the crystal, with no scattering calculated and the anharmonicity guessed from Poisson's ratio. In our test on 51 measured crystals, with r²SCAN's elastic constants, Slack's was typically off by a factor of 2.6, either way. The ground state's own program gives the stresses. Our own scripts fit the elastic constants to them, and apply the published formulas."}, "values": {"longitudinal_sound_speed_of_a_polycrystal_in_km/s": 5.69, "shear_sound_speed_of_a_polycrystal_in_km/s": 3.42, "Debye_mean_of_the_sound_speeds_in_km/s": 3.77, "highest_sound_speed_in_any_direction_in_km/s": 5.86, "lowest_sound_speed_in_any_direction_in_km/s": 3.13, "acoustic_impedance_of_a_polycrystal_in_MRayl": 12.1, "Debye_temperature_from_the_elastic_constants_in_K": 441, "least_lattice_thermal_conductivity_at_300_K_by_Cahill's_model_in_W/(m_K)": 0.95, "lattice_thermal_conductivity_at_300_K_by_Slack's_formula_in_W/(m_K)": 17.2}, "structure": {"cell": {"a": 5.092}, "sites": [["Li", "4a", 0, 0, 0], ["Cl", "4b", 0.5, 0.5, 0.5]], "relaxed_in": "r²SCAN+D4", "starting_structure": "a measured one from the Crystallography Open Database"}, "notes_on_the_results": {"notes": ["Sound, from the elastic constants by the DFT code's r²SCAN+D4: in a polycrystal 5.69 km/s lengthwise and 3.42 in shear, from a bulk modulus of 35.9 GPa, a shear modulus of 24.9 GPa and a density of 2.13 g/cm³. Its acoustic impedance is 12.1 MRayl.", "The three waves' speeds in km/s are 5.47, 3.63 and 3.63 along a. Over all directions they range from 3.13 to 5.86.", "Debye temperature: 441 K, from a mean speed of 3.77 km/s, which is over the single crystal's directions and weights the slowest waves most.", "Cahill's model gives 0.95 W/(m K) at 300 K for the conductivity that its lattice would have as a glass, which is roughly the least that it could have.", "Slack's formula gives 17 W/(m K) at 300 K, for 2 atoms in the primitive cell and a Grüneisen parameter of 1.36, which is only guessed from Poisson's ratio, 0.22. No scattering of phonons was calculated.", "A scan of these strained cells with the program dftd4 found no sharp step in D4."]}, "run_times": {"this_calculation": ["r²SCAN+D4 relaxation in a fixed cell for the elastic constants, 3 runs (2 atoms, 8×8×8 k-mesh, 1 step): 2 to 5 s each on 4 vCPUs (Intel Xeon), summing to 12 s.", "dftd4, D4 dispersion coefficients under strain (2 atoms): 1 s on 4 vCPUs (AMD EPYC).", "Together these used 52 vCPU-seconds."]}}